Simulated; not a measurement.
{"formula": "CaMn(SO4)2", "space_group": "C2/m", "property": "band gap", "method": {"name": "HSE06, without phonons or spin–orbit coupling", "program": "dft", "known_error": "We have no test on such salts of divalent manganese, and in our tests on ten ionic halides without moments, to which it gave 4 to 6 eV, HSE06 was 1.1 to 2.6 eV narrower than the measured band gap."}, "notes": ["Whether the gap is direct is judged in the zone of the magnetic cell, which is twice as large as the crystal's primitive cell and folds its bands.", "Excitations within a partly filled d shell can absorb light far below this gap.", "The remaining notes are on the crystal's structure and ground state.", "r²SCAN+U can choose the wrong magnetic order, or give one to a crystal that really has none."], "structure": {"cell": {"a": 8.132, "b": 5.306, "c": 7.2, "beta": 91.75}, "sites": [["Ca", "2a", 0, 0, 0], ["Mn", "2c", 0, 0, 0.5], ["S", "4i", 0.362, 0, 0.7372], ["O", "4i", 0.2527, 0, 0.5727], ["O", "4i", 0.2753, 0, 0.9131], ["O", "8j", 0.0311, 0.2706, 0.2666]], "relaxed_in": "r²SCAN+U (U = 1.7 eV on Mn)", "starting_structure": "a calculated one, made by putting other elements into a structure from the Materials Project or the Crystallography Open Database and relaxing it with the learned potential PET-OMat"}, "values": {"band_gap_eV": 6.19, "gap_type": "indirect, but nearly direct", "least_direct_gap_eV": 6.21, "sizes_of_the_largest_moments_within_atomic_spheres_μB": {"Mn": 4.25}}, "ground_state": {"method": "r²SCAN+U", "program": "dft", "energy_above_hull_meV_per_atom": 18, "band_gap_eV": 5.05, "magnetic_order": "antiferromagnetic"}, "run_times": {"this_property": ["HSE06 single point with band energies (24 atoms, 24 k-points, bands at 4 k-points, spin-polarised): 34 s on 16 vCPUs (AMD EPYC)."]}}